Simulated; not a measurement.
{"formula": "Cs2Ga2As2O7", "space_group": "Imm2", "property": "band gap", "method": {"name": "HSE06, without phonons or spin–orbit coupling, but for the values that name the coupling", "program": "dft", "known_error": "In our tests on crystals other than halides to which it gave 4 to 6 eV, HSE06 missed 14 measured band gaps by 0.4 eV on average, nearly always too narrow, and 28 edges of absorption by as much, either way."}, "notes": ["HSE06's band edges were sought on its k-mesh, at points where the ground state's bands lie at or near their edges, and where its own levels pointed to a narrower gap. So a place that symmetry doesn't fix is usually taken from those bands, and is only rough.", "Coordinates of k are in the reciprocal axes of the conventional cell."], "values": {"band_gap_eV": 4.91, "gap_type": "indirect", "valence_top_at": "zone-boundary point k = (0.5, 0, 0.5)", "conduction_bottom_at": "near k = (0, 0, 0.72)", "least_direct_gap_eV": 4.99, "least_direct_gap_at": "near k = (0, 0, 0.72)", "band_gap_with_spin_orbit_eV": 4.91}, "structure": {"cell": {"a": 5.556, "b": 10.225, "c": 8.997}, "sites": [["Cs", "2a", 0, 0, 0], ["Cs", "2b", 0, 0.5, 0.152], ["Ga", "4d", 0, 0.1623, 0.4062], ["As", "4d", 0, 0.2917, 0.7297], ["O", "2a", 0, 0, 0.3278], ["O", "4d", 0, 0.1538, 0.6112], ["O", "8e", 0.2387, 0.2385, 0.846]], "relaxed_in": "r²SCAN", "starting_structure": "a calculated one, made by putting other elements into a structure from the Materials Project or the Crystallography Open Database and relaxing it with the learned potential PET-OMat"}, "ground_state": {"method": "r²SCAN", "program": "dft", "energy_above_hull_meV_per_atom": 0, "band_gap_eV": 4.1, "magnetic_order": "none"}, "notes_on_the_results": {"notes": ["Spin–orbit coupling doesn't change the gap in r²SCAN on this structure, and so is taken not to change HSE06's."]}, "run_times": {"this_property": ["HSE06 single point with band energies (13 atoms, 32 k-points, bands at 2 k-points): 34 s on 16 vCPUs (Intel Xeon).", "r²SCAN+SOC single point with band energies (13 atoms, 45 k-points, with a search for the band edges over many further k-points): 74 s on 16 vCPUs (Intel Xeon).", "Together these used 29 vCPU-minutes.", "Of these, the runs added for a study of the band edges with spin–orbit coupling (methods run: r²SCAN+SOC) used 20 vCPU-minutes.", "A calculation may also rest on runs that weren't added for it."]}}